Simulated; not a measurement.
{"formula": "PtAg", "space_group": "R-3m", "property": "plasma frequency and Fermi velocity", "method": {"name": "r²SCAN", "program": "The DFT code and BoltzTraP2 26.3.1", "known_error": "In our tests on 28 metals, its plasma frequencies missed the measured ones by 13% in the median and were mostly too high, most of all in the magnets Fe and FeSn, at 1.7 and 2.6 times the measured."}, "notes": ["BoltzTraP2 interpolated the bands from 663 irreducible k-points. The sums over the Fermi surface are at 300 K, without spin–orbit coupling. The plasma frequency is Drude's, unscreened. All electrons are taken to have one mean free path λ, which isn't calculated. Correlations that make electrons heavier are left out."], "values": {"plasma_frequency_eV": 7.17, "rms_fermi_velocity_1e5_m_per_s": 9.0, "resistivity_times_mean_free_path_1e-16_ohm_m2": 8.73, "lowest_plasma_frequency_eV": 5.58, "highest_plasma_frequency_eV": 7.85, "resistivity_times_mean_free_path_along_best_axis_1e-16_ohm_m2": 7.27, "resistivity_times_mean_free_path_along_worst_axis_1e-16_ohm_m2": 14.6}, "structure": {"cell": {"a": 2.791, "c": 14.241}, "sites": [["Pt", "3a", 0, 0, 0], ["Ag", "3b", 0, 0, 0.5]], "relaxed_in": "r²SCAN", "starting_structure": "a calculated one from the Materials Project"}, "ground_state": {"method": "r²SCAN", "program": "dft", "energy_above_hull_meV_per_atom": 0, "magnetic_order": "none"}, "notes_on_the_results": {"notes": ["The plasma frequency is 7.85 eV in the ab plane and 5.58 along c, with a root mean square of 7.17. On their own k-mesh, these sums have 0.39 states per eV and atom at the Fermi level.", "The resistivity times λ is 7.27 × 10⁻¹⁶ Ω m² in the ab plane and 14.6 along c, with a harmonic mean of 8.73."]}, "run_times": {"this_property": ["r²SCAN single point with band energies, 3 runs (2 atoms, 1,372 k-points): from 8 s (bands at 290 k-points) to 10 s (bands at 663 k-points) on 4 vCPUs (AMD EPYC), summing to 26 s.", "BoltzTraP2, band interpolation and Boltzmann transport, 2 runs (2 atoms, 3 bands): 13 s (290 irreducible k-points) and 16 s (663 irreducible k-points) on 4 vCPUs (AMD EPYC).", "Together these used 3.7 vCPU-minutes."]}}